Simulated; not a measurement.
{"formula": "Ba5Al5Si", "space_group": "P-6m2", "property": "relaxed structure and formation energy", "method": {"name": "r²SCAN", "program": "dft", "known_error": "On alloys and other crystals with few anions or none in our tests, it missed measured formation enthalpies by 0.05 eV per atom and volumes by 1.5% on average. Its competing phases and elements may have used any of our builds. Put on one zero, their energies agreed within 0.13 meV per atom in nine of ten, but about one magnetic run in fifty ended in another state."}, "notes": ["A learned potential took the relaxation's first steps, and DFT finished it. No distortion of lower symmetry was looked for, except any that an order of spins or orbitals brings, so the crystal may be unstable against one.", "The hull is built from a list of measured and predicted phases of these elements, in the same method. Most of those were relaxed by a learned potential and then loosely by DFT, which in a few left the potential's cell as it was.", "The states at the Fermi level are averaged over about 0.1 eV.", "A label such as Ba1 counts that element's sites, in the structure's order.", "The formation energy is relative to bcc Ba, fcc Al and diamond Si.", "Our list of phases has no other structure of this formula, so none was compared."], "structure": {"cell": {"a": 5.987, "c": 11.119}, "sites": [["Ba", "1a", 0, 0, 0], ["Ba", "2h", "1/3", "2/3", 0.3205], ["Ba", "2i", "2/3", "1/3", 0.1975], ["Al", "2g", 0, 0, 0.3231], ["Al", "3k", 0.8226, 0.1774, 0.5], ["Si", "1c", "1/3", "2/3", 0]], "relaxed_in": "r²SCAN", "before_relaxation": {"source": "a calculated one from the Open Quantum Materials Database", "space_group": "P-6m2", "cell": {"a": 6.037, "c": 11.027}, "sites": [["Ba", "1a", 0, 0, 0], ["Ba", "2h", "1/3", "2/3", 0.3227], ["Ba", "2i", "2/3", "1/3", 0.1978], ["Al", "2g", 0, 0, 0.3225], ["Al", "3k", 0.821, 0.179, 0.5], ["Si", "1c", "1/3", "2/3", 0]]}}, "values": {"formation_energy_eV_per_atom": -0.33, "energy_above_hull_meV_per_atom": 14, "cohesive_energy_eV_per_atom": 3.31, "band_gap_eV": 0.0, "states_at_fermi_level_per_eV_per_atom": 0.3, "unenhanced_sommerfeld_coefficient_mJ_per_K2_per_mol_of_atoms": 0.71, "density_g_per_cm3": 4.09, "volume_Å3_per_atom": 31.37, "magnetic_order": "none", "dimensions_of_bonding": 3, "is_polar": false, "nearest_neighbours_Å": {"Al–Al": 2.69, "Ba–Al": 3.46, "Ba–Si": 3.46, "Ba–Ba": 3.72}, "neighbours": {"Ba1": "3 Si at 3.46 Å, 2 Al at 3.59 Å and 6 Ba at 4.09 Å", "Ba2": "9 Al (3 at 3.46 and 6 at 3.60 Å), 1 Si at 3.56 Å and 4 Ba (3 at 3.72 and 1 at 3.99 Å)", "Ba3": "7 Ba (3 at 3.72, 3 at 4.09 and 1 at 4.39 Å), 6 Al at 3.73 Å and 3 Si at 4.09 Å", "Al1": "3 Al at 2.69 Å and 7 Ba (3 at 3.46, 1 at 3.59 and 3 at 3.73 Å)", "Al2": "6 Al (2 at 2.69, 2 at 2.80 and 2 at 3.19 Å) and 6 Ba (4 at 3.60 and 2 at 3.73 Å) [distorted icosahedron]", "Si": "11 Ba (3 at 3.46, 2 at 3.56 and 6 at 4.09 Å)"}, "lowest_mixture_of_other_formulas": [{"formula": "Ba7Al10", "space_group": "R-3m", "share_of_atoms": 0.708, "formation_energy_eV_per_atom": -0.299, "structure_is_from": "the Materials Project"}, {"formula": "Ba2Si", "space_group": "Pnma", "share_of_atoms": 0.159, "formation_energy_eV_per_atom": -0.448, "structure_is_from": "the Materials Project"}, {"formula": "Ba3Al2Si2", "space_group": "Immm", "share_of_atoms": 0.133, "formation_energy_eV_per_atom": -0.46, "structure_is_from": "the Materials Project"}], "energy_above_that_mixture_meV_per_atom": 14}, "notes_on_the_results": {"notes": ["The relaxed crystal is itself among the listed phases, one built by analogy with a form of Ba₅Al₅Sn.", "No moments survive from a start with parallel spins."]}, "run_times": {"relaxation_and_ground_state": ["The learned potential PET-MAD, first guess at the structure, which DFT may not use (11 atoms): 12 s on 4 vCPUs (AMD EPYC).", "r²SCAN single point, 4 runs (11 atoms): from 9 s (144 k-points, light settings) to 19 s (144 k-points, spin-polarised, light settings) on 4 vCPUs (AMD EPYC), summing to 59 s.", "r²SCAN relaxation (11 atoms, 196 k-points, 4 steps): 11 s on 16 vCPUs (AMD EPYC).", "r²SCAN single point with band energies (11 atoms, 196 k-points, bands at 84 k-points): 13 s on 16 vCPUs (AMD EPYC).", "Together these used 11 vCPU-minutes."]}}